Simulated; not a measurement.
{"formula": "K2CoCl2F2", "space_group": "C2/m", "property": "magnetic ground state among collinear orders", "method": {"name": "r²SCAN+U (U = 2.3 eV on Co)", "program": "dft", "known_error": "On oxides and halides with a U in our tests, it told rightly whether a magnet has a net moment or is an antiferromagnet in 158 of 184, missed measured ordered moments by 0.3 μB on average, and gave an order to 10 of 11 that really have none. Its competing phases and elements may have used any of our builds. Put on one zero, their energies agreed within 0.13 meV per atom in nine of ten, but about one magnetic run in fifty ended in another state."}, "notes": ["The moments are spins alone, and a site's is that within a sphere whose radius is about 0.4 of its atom's shortest bond.", "In our tests on five chlorides and bromides, the gap in r²SCAN with a U was up to 1.5 eV too narrow. We have tested no fluoride, whose gap may be several eV too narrow."], "caution": "Some of these results are doubtful; see the notes after them.", "values": {"magnetic_order": "ferromagnetic", "kind_of_order_is_decided_in_this_method": false, "net_moment_μB_per_formula_unit": 3.0, "magnetisation_T": 0.24, "site_moments_μB": {"Co": 2.54, "Cl": 0.05, "F": 0.04}, "list_of_orders": [{"order": "spins opposed in none of the Co–Co pairs at 3.83 Å, none at 6.53 Å, all at 6.85 Å and all at 7.05 Å", "energy_meV_per_magnetic_atom": -0.1}, {"order": "spins opposed in none of the Co–Co pairs at 3.83 Å, all at 6.53 Å, none at 6.85 Å and all at 7.05 Å", "energy_meV_per_magnetic_atom": -0.1}, {"order": "spins opposed in none of the Co–Co pairs at 3.83 Å, all at 6.53 Å, all at 6.85 Å and none at 7.05 Å", "energy_meV_per_magnetic_atom": 0.0}, {"order": "parallel spins", "energy_meV_per_magnetic_atom": 0}, {"order": "spins opposed in all of the Co–Co pairs at 3.83 Å, half at 6.53 Å, half at 6.85 Å and all at 7.05 Å", "energy_meV_per_magnetic_atom": 2.1}]}, "structure": {"cell": {"a": 12.495, "b": 3.826, "c": 7.046, "beta": 121.01}, "sites": [["K", "4i", 0.1808, 0, 0.7146], ["Co", "2a", 0, 0, 0], ["Cl", "4i", 0.4541, 0, 0.7226], ["F", "4i", 0.1715, 0, 0.0749]], "relaxed_in": "r²SCAN+U (U = 2.3 eV on Co)", "starting_structure": "a calculated one from the Alexandria database"}, "ground_state": {"method": "r²SCAN+U", "program": "dft", "energy_above_hull_meV_per_atom": 40}, "notes_on_the_results": {"notes": ["By their coarse meshes of k-points, the list's energies can be several meV off.", "The magnetic order is undecided, since the lowest states are too close to rank with confidence. One of them has opposed spins and no net moment, and the values are for another.", "No state is clearly lower than this one, of those found from eight collinear starts. The list's distances and energies, per Co, are from rougher runs with fewer k-points, on the structure relaxed from parallel spins. With the full k-points, and relaxed only where that promised a gain, the best other state lies 0.1 meV per Co lower. That is so slight that parallel spins are shown by convention. In the rougher runs, an opposed order at +2.2 meV per Co has a gap in r²SCAN+U that is 0.07 eV wider than parallel spins'. The list leaves out further states, from +0.8 up.", "The electrons with a U may settle in several states, and this is the lowest that a search found in this cell."]}}